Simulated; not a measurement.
{"formula": "YbCN3H3", "space_group": "P6_3/m", "property": "lattice thermal conductivity", "of": {"temperature_K": 300}, "method": {"name": "the phonons' Boltzmann equation by relaxation times, with three-phonon and isotope scattering but none by electrons, and wave-like tunnelling between branches, on forces from r²SCAN", "program": "The DFT code and phono3py 4.13, with our own scripts for the force constants", "known_error": "In our tests near 300 K, some in PBEsol, crystals that were too anharmonic for this method or had imaginary modes came out at 0.3 to 4 times the measured value."}, "notes": ["In r²SCAN the crystal has no gap, or one of under 0.1 eV. Heat that electrons carry, which is most of a good metal's, is left out, and so is their scattering of phonons. In our test, InAs, InSb and black phosphorus, whose calculated gaps are under 0.1 eV, came within 13% of their measured conductivities. Cu, TiC and θ-TaN came within 15% of the lattice's part in published calculations that have that scattering, but W was 4 times as high. Al was about 2 to 3.5 times as high as published even without it. TiN, HfN, TaC and NbC, which were checked for their high values, were 4 to 9 times as high as published lattice parts.", "Hydrogen's zero-point motion is large, and its effect on the force constants is left out.", "The supercells' electrons are smeared by 0.2 eV, which weakens any anomaly that comes from the Fermi surface.", "The values leave out spin–orbit coupling.", "The remaining notes are on the crystal's structure and ground state.", "r²SCAN binds trivalent Yb too weakly, by about 0.6 eV for each Yb atom beyond its usual error, and divalent YbCl₂ by 0.4, in our tests against measurement."], "caution": "Some of these results are doubtful; see the notes after them.", "structure": {"cell": {"a": 5.31, "c": 6.602}, "sites": [["Yb", "2b", 0, 0, 0], ["C", "2c", "1/3", "2/3", 0.25], ["N", "6h", 0.1028, 0.3914, 0.25], ["H", "6h", 0.4895, 0.0793, 0.25]], "relaxed_in": "r²SCAN", "starting_structure": "a measured one from the Crystallography Open Database"}, "values": {"conductivity_W_per_m_K": null}, "ground_state": {"method": "r²SCAN", "program": "dft", "energy_above_hull_meV_per_atom": 69, "magnetic_order": "none"}, "notes_on_the_results": {"notes": ["The conductivity isn't settled, since the fitted force constants give imaginary phonons, among them one of 7i cm⁻¹ at M (in the Brillouin zone of P6_3/m), moving the atoms mostly perpendicular to c, with 84% of its kinetic energy on Yb and 11% on N, which may be the fit's error or a real instability.", "With the imaginary modes simply left out, phono3py gives 1.8 W/(m K) at 300 K, as a mean over directions, with principal values from 1.5 to 2.3. That is by relaxation times and tunnelling, and without four-phonon scattering. It may be far off, and counts as no value. In our test in DFT, five real crystals with modes of up to 110i cm⁻¹ came out at 0.3 to 1.9 times their measured conductivities.", "Its harmonic spectrum, by frozen waves, leaves it unsettled whether any mode is imaginary. The lowest came out at 12i cm⁻¹ at M.", "The remaining notes are on the crystal's structure and ground state.", "r²SCAN puts ytterbium's filled 4f states too high, which often closes a gap. In that functional the crystal's electrons nearly fill whole bands, so the real one may well be a semiconductor.", "Spin–orbit coupling takes the ground state's density of states at the Fermi level from 0.22 to 1.00 per eV per atom. So large a change may come from a sharp peak, and is then unreliable."]}, "run_times": {"this_property": ["Drawing of randomly displaced supercells: 3 s on 4 vCPUs (AMD EPYC).", "r²SCAN single point, 88 runs: from 13 s (48 atoms, 3×3×3 k-mesh) to 42 s (48 atoms, 96 k-points) on 16 vCPUs (AMD EPYC), summing to 34 min.", "phono3py, harmonic phonons, after a fit of force constants to given forces (16 atoms, 567 q-points): 56 s on 16 vCPUs (AMD EPYC).", "phono3py, phonon Boltzmann transport by relaxation times with three-phonon scattering, after a fit of force constants to given forces (16 atoms, 567 q-points): 3.8 min on 16 vCPUs (AMD EPYC).", "Together these used 10 vCPU-hours."]}}